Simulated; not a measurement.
{"formula": "Ni4IrPd3", "space_group": "I4/mmm", "property": "magnetic moments under pressure", "method": {"name": "r²SCAN, from cells of slightly less and more volume with the shape and atoms relaxed, at 0 K", "program": "dft", "known_error": "In our tests of r²SCAN on three strongly magnetic metals, the net moment's fall with pressure was within 12% of the measured one in two of them, but three times too small in YFe₂, and in 29 crystals whose d ln m/d ln V was 1 or more, another meta-GGA found no magnetic order in half, and typically differed by a factor of two in the rest."}, "notes": ["The values leave out spin–orbit coupling.", "The remaining notes are on the crystal's structure and ground state.", "The magnetic orders were compared without spin–orbit coupling, which is strong on Ir, and can change which is lowest.", "r²SCAN can give a metal moments that are too large, or that the real one lacks, and can choose the wrong order."], "structure": {"cell": {"a": 3.824, "c": 14.068}, "sites": [["Ni", "8g", 0, 0.5, 0.1223], ["Ir", "2a", 0, 0, 0], ["Pd", "2b", 0, 0, 0.5], ["Pd", "4e", 0, 0, 0.2521]], "relaxed_in": "r²SCAN", "starting_structure": "a calculated one from the Alexandria database"}, "values": {"log_moment_slope_with_log_volume": 0.84, "hydrostatic_bulk_modulus_GPa": 205}, "ground_state": {"method": "r²SCAN", "program": "dft", "energy_above_hull_meV_per_atom": 72, "magnetic_order": "ferromagnetic"}, "notes_on_the_results": {"notes": ["With 2% less and more volume (steps of 0.02 in ln V), and the shape and atoms relaxed, in the same magnetic order, the pressure changes by +4.32 and −3.89 GPa, which is a bulk modulus of 205 GPa. Each 1% of volume changes a by 0.33% and c by 0.35%.", "The integral of the spin density's size, which is 0.81 μB per atom, changes by −1.71% when squeezed and by +1.64% when stretched, so d ln m/d ln V is 0.84. The net moment changes by −0.089 and +0.087 μB per formula unit."]}, "run_times": {"this_property": ["r²SCAN relaxation in a fixed cell, 5 runs (8 atoms, 972 k-points, spin-polarised): from 15 s (1 step) to 33 s (3 steps) on 16 vCPUs (Intel Xeon), summing to 1.9 min."]}}